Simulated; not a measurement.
{"formula": "Ta", "space_group": "P4_2/mnm", "property": "Raman spectrum", "method": {"name": "harmonic modes at Γ, from force constants by perturbation theory in r²SCAN", "program": "The DFT code, with our own scripts for the modes and their symmetries", "known_error": "In our tests on 8 metals, half of 23 measured Raman lines were met within 2.1%, but three were 13 to 15% off."}, "notes": ["The lines' areas aren't calculated.", "The k-points can move a metal's low modes far: in our tests a denser mesh raised one by half in one metal, and made a large imaginary one real in another.", "The values leave out spin–orbit coupling."], "caution": "Some of these results are doubtful; see the notes after them.", "structure": {"cell": {"a": 10.214, "c": 5.301}, "sites": [["Ta", "2a", 0, 0, 0], ["Ta", "4f", 0.3949, 0.3949, 0], ["Ta", "8i", 0.0675, 0.7392, 0], ["Ta", "8i", 0.1282, 0.4654, 0], ["Ta", "8j", 0.181, 0.181, 0.2508]], "relaxed_in": "r²SCAN", "starting_structure": "a calculated one from the Materials Project"}, "values": {"lines_allowed_by_symmetry": 28, "strongest_line_cm-1": null, "strongest_line_percent_of_area": null, "strongest_line_efficiency_1e-9_per_cm_per_sr": null, "total_efficiency_1e-9_per_cm_per_sr": null, "lines": [{"frequency_cm-1": 71, "symmetry": "A1g"}, {"frequency_cm-1": 122, "symmetry": "A1g"}, {"frequency_cm-1": 134, "symmetry": "A1g"}, {"frequency_cm-1": 160, "symmetry": "A1g"}, {"frequency_cm-1": 167, "symmetry": "A1g"}, {"frequency_cm-1": 196, "symmetry": "A1g"}, {"frequency_cm-1": 231, "symmetry": "B2g"}, {"frequency_cm-1": 233, "symmetry": "A1g"}], "other_lines_cm-1": [55, 60, 77, 96, 96, 99, 106, 113, 117], "optical_modes_by_where_symmetry_allows_them": {"Raman": "7A1g + 6B1g + 7B2g + 8Eg", "infrared": "5A2u + 14Eu", "neither Raman nor infrared": "3A1u + 6A2g + 6B1u + 3B2u"}}, "ground_state": {"method": "r²SCAN", "program": "dft", "energy_above_hull_meV_per_atom": 0, "magnetic_order": "none"}, "notes_on_the_results": {"notes": ["Of the 28 lines, 8 are described in full, and 11 of the highest aren't listed at all.", "In r²SCAN the crystal has no gap, so any laser would be in resonance.", "The lowest frequency is too near zero to tell whether the crystal would distort, since for such a vibration a real one under 20 cm⁻¹ can't be told from an imaginary one.", "An imaginary mode, B1u at 10i cm⁻¹, isn't Raman-active, and so isn't among the lines.", "In its harmonic spectrum, by frozen waves, a mode at Γ or on the zone's boundary is too soft, beside the calculation's noise, to be sure of its frequency or that it's real."]}, "run_times": {"this_property": ["r²SCAN DFPT Γ-point phonons with their ground state (30 atoms, 160 k-points): 77 min on 16 vCPUs (AMD EPYC)."]}}